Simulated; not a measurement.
{"formula": "BaSc2Te4", "space_group": "Cmcm", "property": "relaxed structure and formation energy", "method": {"name": "r²SCAN+rVV10", "program": "dft"}, "notes": ["A learned potential took the relaxation's first steps, and DFT finished it. No distortion of lower symmetry was looked for, except any that an order of spins or orbitals brings, so the crystal may be unstable against one.", "The values with spin–orbit coupling rest on a further run, with no atom moved. All the others leave it out.", "The hull is built from a list of measured and predicted phases of these elements, in the same method. Most of those were relaxed by a learned potential and then loosely by DFT, which in a few left the potential's cell as it was.", "In our tests the cohesive energies of 22 transition metals missed by 0.4 eV per atom on average, and a compound carries its elements' errors in proportion.", "A label such as Te1 counts that element's sites, in the structure's order.", "The formation energy is relative to bcc Ba, hcp Sc (ferromagnetic in r²SCAN+rVV10, unlike the real metal; the moments lower that metal by about 40 meV per Sc atom) and trigonal Te.", "With spin–orbit coupling a gap in r²SCAN+rVV10 is usually too narrow, so it needn't be nearer the real one than the gap without."], "caution": "Some of these results are doubtful; see the notes after them.", "structure": {"cell": {"a": 4.333, "b": 14.026, "c": 14.698}, "sites": [["Ba", "4c", 0, 0.1108, 0.25], ["Sc", "8f", 0, 0.3659, 0.0654], ["Te", "4a", 0, 0, 0], ["Te", "4c", 0, 0.4253, 0.25], ["Te", "8f", 0, 0.2668, 0.6083]], "relaxed_in": "r²SCAN+rVV10", "before_relaxation": {"source": "a calculated one from the Alexandria database", "space_group": "Cmcm", "cell": {"a": 4.364, "b": 14.11, "c": 14.849}, "sites": [["Ba", "4c", 0, 0.1111, 0.25], ["Sc", "8f", 0, 0.3665, 0.0656], ["Te", "4a", 0, 0, 0], ["Te", "4c", 0, 0.4242, 0.25], ["Te", "8f", 0, 0.2664, 0.6073]]}}, "values": {"formation_energy_eV_per_atom": -1.622, "energy_above_hull_meV_per_atom": 44, "cohesive_energy_eV_per_atom": 4.57, "band_gap_eV": 0.39, "gap_is_direct": false, "least_direct_gap_eV": 0.83, "density_g_per_cm3": 5.48, "volume_Å3_per_atom": 31.9, "magnetic_order": "none", "formation_energy_with_spin_orbit_eV_per_atom": -1.614, "band_gap_with_spin_orbit_eV": 0.14, "least_direct_gap_with_spin_orbit_eV": 0.65, "dimensions_of_bonding": 3, "is_polar": false, "nearest_neighbours_Å": {"Sc–Te": 2.84, "Ba–Te": 3.39}, "neighbours": {"Ba": "8 Te (2 at 3.39, 4 at 3.46 and 2 at 3.99 Å) [1 more Te at 4.41 Å]", "Sc": "6 Te at 2.84 to 3.03 Å [ScTe₆ octahedron, angles 83 to 97°]", "Te1": "4 Sc at 3.03 Å and 2 Ba at 3.99 Å", "Te2": "2 Sc at 2.84 Å (146° apart) and 2 Ba at 3.39 Å", "Te3": "3 Sc (1 at 2.91 and 2 at 2.93 Å) and 2 Ba at 3.46 Å"}, "lowest_mixture_of_other_formulas": [{"formula": "Sc2Te3", "space_group": "Fddd", "share_of_atoms": 0.714, "formation_energy_eV_per_atom": -1.442, "structure_is_from": "the Materials Project"}, {"formula": "BaTe", "space_group": "Fm-3m", "share_of_atoms": 0.286, "formation_energy_eV_per_atom": -2.114, "structure_is_from": "the Materials Project"}], "energy_above_that_mixture_meV_per_atom": 12}, "notes_on_the_results": {"notes": ["With a gap as narrow as this crystal's, r²SCAN+rVV10 can put the wrong valley lowest, as it does in Ge.", "Through its 8 Te, Ba shares faces with 2 Ba, edges with 10 Sc, and corners with 2 Ba and 4 Sc. Through its 6 Te, Sc shares edges with 5 Ba and 5 Sc, and corners with 2 Ba and 3 Sc (Sc–Te–Sc 146 to 180°).", "The crystal lies 44 meV per atom above another structure of this formula, one from the Materials Project in space group Pnma. That structure has a formation energy of −1.666 eV per atom and 31.9 Å³ per atom, and is listed with 28 atoms in its primitive cell. On its own mesh of k-points, that structure's gap is 0.7 eV in r²SCAN+rVV10 (a full calculation, which looks between those k-points, may find it up to 1 eV narrower, or closed). The Materials Project or the COD lists a sample in that space group.", "No moments survive from a start with parallel spins.", "The band gap is indirect, from Γ to the zone-boundary point k = (0, 1, 0). The least direct gap lies at a point near k = (0, 0.67, 0). Here k is in the reciprocal axes of the conventional cell.", "In r²SCAN+rVV10, a gap as narrow as this crystal's is often half the real one, or less."], "on_the_method": {"known_error": "On compounds with a large volume per atom in our tests, it missed measured formation enthalpies by 0.06 eV per atom and volumes by 1.7% on average. Its competing phases and elements may have used any of our builds. Put on one zero, their energies agreed within 0.13 meV per atom in nine of ten, but about one magnetic run in fifty ended in another state."}}, "run_times": {"relaxation_and_ground_state": ["The learned potential PET-MAD, first guess at the structure, which DFT may not use (14 atoms): 12 s on 4 vCPUs (AMD EPYC).", "r²SCAN+rVV10 single point, 5 runs (14 atoms): from 12 s (24 k-points, light settings) to 25 s (96 k-points) on 4 vCPUs (AMD EPYC), summing to 89 s.", "r²SCAN+rVV10 relaxation (14 atoms, 48 k-points, 5 steps): 12 s on 16 vCPUs (AMD EPYC).", "r²SCAN+rVV10 single point with band energies, 2 runs (14 atoms, 80 k-points): 12 s (bands at 22 k-points) and 18 s (bands at 84 k-points) on 16 vCPUs (AMD EPYC).", "r²SCAN+rVV10+SOC single point with band energies, 2 runs (14 atoms, 24 k-points): 16 s (with a search for the band edges over many further k-points) and 18 s (bands at 12 k-points) on 16 vCPUs (AMD EPYC).", "Together these used 27 vCPU-minutes."]}}